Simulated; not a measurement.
{"formula": "GaSe", "space_group": "P-6m2", "property": "point defect", "of": {"defect": "O on Se's site", "site": ["Se", "2i", "2/3", "1/3", 0.1478]}, "method": {"name": "r²SCAN+rVV10 supercell at one k-point, searched from several starting structures in PBEsol, corrected for its size, and set against HSE06's band edges", "program": "VASP 6.6.1, with our DFT code for the band edges and the permittivity, and pydefect 0.10.1 for the correction", "known_error": "This sort of defect wasn't checked systematically, but donors' levels deeper than 0.1 eV were 0.4 eV from measured ones on average, and anion vacancies' 0.6 eV; formation energies were 0.5 eV off for Schottky and Frenkel pairs, nearly all in halides, and a like calculation of neutral oxygen vacancies was 0.8 eV off."}, "notes": ["O₂ is taken as no richer than at 1000 K and 1 bar, and all else is at 0 K.", "The remaining notes are on the crystal's structure and ground state.", "The gap in r²SCAN+rVV10 is typically 20 to 30% too narrow, by our tests."], "caution": "Some of these results are doubtful; see the notes after them.", "structure": {"cell": {"a": 3.755, "c": 16.06}, "sites": [["Ga", "2g", 0, 0, 0.0757], ["Ga", "2h", "1/3", "2/3", 0.4243], ["Se", "2g", 0, 0, 0.3523], ["Se", "2i", "2/3", "1/3", 0.1478]], "relaxed_in": "r²SCAN+rVV10", "starting_structure": "a measured one from the Crystallography Open Database"}, "values": {"host_band_gap_eV": 1.84, "stable_charges": [0], "transition_levels": [], "formation_energy_with_fermi_level_at_valence_band_top_eV": {"0": 0.93, "-1": 2.95, "-2": 4.88}, "formation_energy_with_fermi_level_in_mid_gap_eV": 0.93, "growth_for_these_energies": {"favours_the_defect": "most", "chemical_potentials_from_elements_at_0_K_eV": {"O": -3.59, "Se": -1.35}, "in_equilibrium_with": ["solid GaO from our own calculations"]}}, "ground_state": {"method": "r²SCAN+rVV10", "program": "our DFT code", "energy_above_hull_meV_per_atom": 0, "magnetic_order": "none"}, "notes_on_the_results": {"notes": ["Charges from +2 to −2 were calculated, in a supercell of 56 atoms whose images lie 9.9 Å apart. There, at one mean-value k-point, away from Γ, VASP relaxed 18 defect structures with PBEsol, and then, with r²SCAN+rVV10, the best at each charge that the defect held. A relaxation stops, often at its first step in the second functional, once it is predicted to gain under 4 meV more in the first or 8 meV in the second, and that gain is counted. One that runs out of steps may have up to 50 meV left. The size correction (after Kumagai and Oba) uses a static permittivity taken as 6.1 to 10.4 by axis. In our DFT code's perturbation theory with r²SCAN a polar vibration is too near zero in frequency to fix the permittivity, and that vibration is taken as real and very soft. Of two sites it is on the one that is lowest at a charge of 0, by 0.00 eV in PBEsol. Its other charges were started only there, and on another site its levels may differ.", "Aligned by the mean electrostatic potential, HSE06's valence-band top lies 0.18 eV below r²SCAN+rVV10's, and its conduction-band bottom 0.26 eV above r²SCAN+rVV10's, whose gap is 1.40 eV with the supercell's settings. Unless it is said below, a deep level stays put while those edges move, so its depth changes by that edge's shift.", "The defect is neutral at every Fermi level, with no level in the gap. No negative state was found to be stable in the gap (though the crossing (0/−1) lies only 0.18 eV inside the conduction band).", "At a charge of 0, it has 3 Ga at 1.98 Å, where Se had 3 Ga at 2.46 Å, and lies 0.7 Å off the site.", "At a charge of −2 it or the atoms near it can rearrange, but the best such structure that was found misses being stable by 0.27 eV where it comes nearest: it has 2 Ga at 1.83 Å, where Se had 3 Ga at 2.46 Å (of which 1 Ga is now 3.93 Å away), and lies 0.6 Å off the site, and one Ga atom has moved 1.3 Å away from the defect's site.", "With the Fermi level at the valence-band top, the formation energy is 5.14 eV at a charge of +2. By these runs that charge is never stable, and in a larger cell the defect may not keep it.", "At a charge of −1, where it isn't stable, the last carriers may be the band's own, which only so small a cell holds near the defect. An electron that might trap itself beside it wasn't sought. Only the nearest neighbours are listed, so longer bonds may be left out."]}, "run_times": {"this_property": ["Our DFT code, r²SCAN single point, 2 runs (8 atoms): 8 s (72 k-points) and 13 s (300 k-points) on 4 vCPUs (AMD EPYC).", "Our DFT code, r²SCAN single point with band energies, 3 runs (8 atoms): from 9 s (128 k-points, bands at 4 k-points) to 17 s (72 k-points, bands at 56 k-points) on 4 vCPUs (AMD EPYC), summing to 36 s.", "Our DFT code, HSE06 single point with band energies (8 atoms, 98 k-points, bands at 3 k-points): 63 s on 16 vCPUs (AMD EPYC).", "Our DFT code, r²SCAN DFPT Γ-point phonons, permittivity and Born charges with their ground state (8 atoms, 128 k-points, 432-point k-mesh for the density and further k-points of its own for the field's response): 59 s on 16 vCPUs (AMD EPYC).", "pydefect, finite-size charge corrections, 17 runs: 2 s each on 4 vCPUs, summing to 34 s.", "Its runs, timed or not, include those on the perfect crystal, and any on an element, but not those behind its hull of competing phases."]}}